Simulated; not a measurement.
{"formula": "Li2CoAlO4", "space_group": "C2/m", "property": "band gap", "method": {"name": "HSE06, without phonons or spin–orbit coupling, but for the values that name the coupling", "program": "dft", "known_error": "In our tests on eight compounds of Cr, Fe, Co or Ni without moments, HSE06's gap was always wider than the measured one, by 0.5 to 2.3 eV, about as much as it lay above plain r²SCAN's."}, "notes": ["If this gap lies between the filled and the empty d levels of Co, HSE06 may overstate it, since in pyrite it sets such levels over 1 eV farther apart than GW does (Zhang and Jiang, 2021, Front. Chem. 9, 747972).", "Coordinates of k are in the reciprocal axes of the conventional cell."], "values": {"band_gap_eV": 4.55, "gap_type": "direct", "valence_top_at": "zone-boundary point k = (1, 0, −0.5)", "conduction_bottom_at": "zone-boundary point k = (1, 0, −0.5)", "least_direct_gap_eV": 4.55, "band_gap_with_spin_orbit_eV": 4.54}, "structure": {"cell": {"a": 9.548, "b": 2.8, "c": 4.844, "beta": 99.77}, "sites": [["Li", "4i", 0.2555, 0, 0.7551], ["Co", "2a", 0, 0, 0], ["Al", "2d", 0, 0.5, 0.5], ["O", "4i", 0.1089, 0, 0.3733], ["O", "4i", 0.3911, 0, 0.1337]], "relaxed_in": "r²SCAN+U (U = 2.3 eV on Co)", "starting_structure": "a calculated one from the Materials Project"}, "ground_state": {"method": "r²SCAN+U", "program": "dft", "energy_above_hull_meV_per_atom": 0, "band_gap_eV": 3.16, "magnetic_order": "none"}, "notes_on_the_results": {"notes": ["The gap with spin–orbit coupling is HSE06's, less the 0.01 eV that the coupling takes from the gap in r²SCAN on this structure."]}, "run_times": {"this_property": ["HSE06 single point with band energies (8 atoms, 80 k-points, bands at 10 k-points): 12 s on 16 vCPUs (Intel Xeon).", "r²SCAN single point, 2 runs (8 atoms): 3 s (128 k-points) and 8 s (648 k-points) on 4 vCPUs (Intel Xeon).", "r²SCAN single point with band energies, 3 runs (8 atoms, 128 k-points): from 3 s (bands at 15 k-points) to 8 s (bands at 276 k-points) on 4 vCPUs (Intel Xeon), summing to 18 s.", "r²SCAN+SOC single point with band energies (8 atoms, 128 k-points, with a search for the band edges over many further k-points): 5 s on 16 vCPUs (Intel Xeon).", "Together these used 6.5 vCPU-minutes.", "Of these, the runs added for a hybrid functional (methods run: HSE06) used 3.2 vCPU-minutes.", "Of these, the runs added for a study of the band edges with spin–orbit coupling (methods run: r²SCAN, r²SCAN+SOC) used 3.3 vCPU-minutes.", "A calculation may also rest on runs that weren't added for it."]}}